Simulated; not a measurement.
{"formula": "Ga2TeSe4", "space_group": "I4/m", "property": "point defect", "of": {"defect": "Se vacancy"}, "method": {"name": "r²SCAN+rVV10 supercell at one k-point, searched from several starting structures in PBEsol, corrected for its size, and set against HSE06's band edges", "program": "VASP 6.6.1, with our DFT code for the band edges and the permittivity, and pydefect 0.10.1 for the correction", "known_error": "Seven anion vacancies' levels were 0.6 eV from measured ones on average; formation energies were 0.5 eV off for Schottky and Frenkel pairs, nearly all in halides, and a like calculation of neutral oxygen vacancies was 0.8 eV off."}, "notes": ["Charges from +2 to −2 were calculated, in a supercell of 56 atoms whose images lie 12.4 Å apart. There, at one mean-value k-point, away from Γ, VASP relaxed 15 defect structures with PBEsol, and then, with r²SCAN+rVV10, the best at each charge that the defect held. A relaxation stops, often at its first step in the second functional, once it is predicted to gain under 4 meV more in the first or 8 meV in the second, and that gain is counted. One that runs out of steps may have up to 50 meV left. The size correction (after Kumagai and Oba) uses a static permittivity of 10 to 23 by axis.", "Only the nearest neighbours are listed, so longer bonds may be left out.", "The remaining notes are on the crystal's structure and ground state.", "The gap in r²SCAN+rVV10 is typically 20 to 30% too narrow, by our tests."], "caution": "Some of these results are doubtful; see the notes after them.", "values": {"host_band_gap_eV": 2.2, "stable_charges": [2, 0, -1], "transition_levels": [{"charges": "+2/0", "above_valence_band_eV": 0.4, "below_conduction_band_eV": 1.8}, {"charges": "0/-1", "above_valence_band_eV": 0.57, "below_conduction_band_eV": 1.63}], "formation_energy_with_fermi_level_at_valence_band_top_eV": {"+2": 1.15, "+1": 2.23, "0": 1.94, "-1": 2.51, "-2": 5.32}, "formation_energy_with_fermi_level_in_mid_gap_eV": 1.41, "growth_for_these_energies": {"favours_the_defect": "most", "chemical_potentials_from_elements_at_0_K_eV": {"Se": -0.09}, "in_equilibrium_with": ["elemental Te", "solid Ga₂Se₃ from the Materials Project"]}, "opposite_growth": {"chemical_potentials_from_elements_at_0_K_eV": {"Se": 0.0}, "in_equilibrium_with": ["elemental Se"], "adds_to_formation_energy_eV": 0.09}, "unpaired_electrons": {"+2": 0, "0": 0, "-1": 1}, "capture_of_a_carrier": {"charge_before": 0, "captures": "electron", "zero_phonon_line_eV": 1.63, "relaxation_energy_eV": 1.23, "mean_phonon_energy_meV": null, "huang_rhys_factor": null, "classical_barrier_to_nonradiative_capture_eV": null, "emission_peak_if_radiative_eV": null, "emission_width_at_300_K_eV": null}}, "structure": {"cell": {"a": 7.509, "c": 6.402}, "sites": [["Ga", "4d", 0, 0.5, 0.25], ["Te", "2a", 0, 0, 0], ["Se", "8h", 0.1769, 0.3329, 0]], "relaxed_in": "r²SCAN+rVV10", "starting_structure": "a calculated one, made by putting other elements into a structure from the Materials Project or the Crystallography Open Database and relaxing it with the learned potential PET-OMat"}, "ground_state": {"method": "r²SCAN+rVV10", "program": "our DFT code", "energy_above_hull_meV_per_atom": 0, "magnetic_order": "none"}, "notes_on_the_results": {"notes": ["Aligned by the mean electrostatic potential, HSE06's valence-band top lies 0.29 eV below r²SCAN+rVV10's, and its conduction-band bottom 0.19 eV above r²SCAN+rVV10's, whose gap is 1.72 eV with the supercell's settings. These values leave out spin–orbit coupling, which hardly changes the ground state's gap. Unless it is said below, a deep level stays put while those edges move, so its depth changes by that edge's shift.", "The level (+2/0) takes more than one electron at once (negative U), and there the charge +1 lies 0.68 eV higher.", "At a charge of 0, one Te atom nearby moves 1.3 Å towards the site, and then has 2 Se at 2.72 to 3.28 Å and 2 Ga at 2.78 Å. At a charge of −1, with one unpaired electron and 46% of the atoms' spin on one Te, one Te atom nearby moves 2.8 Å, into the empty site, and then has 2 Ga at 2.59 Å. At a charge of +2, one Ga atom nearby moves 1.1 Å away from the site, and then has 4 Se at 2.36 to 2.76 Å, while one other Ga atom moves 1.0 Å away from the site.", "At a charge of −2 it or the atoms near it can rearrange, but the best such structure that was found misses being stable by 0.61 eV where it comes nearest: its 2 nearest Ga (at first 2.43 Å away) move by 0.1 to 0.6 Å inwards, and its nearest Te (at first 2.83 Å away) moves about 0.6 Å inwards.", "At a charge of 0 the defect can capture an electron from the conduction-band bottom, which frees 1.63 eV. The atoms then rearrange, by 21.8 amu^½ Å in mass-weighted distance, and give 1.23 eV to phonons, so the emission peaks at 0.41 eV. Of that relaxation, 0.05 eV is the correction for the cell's size, mostly for the ions' polarisation beyond it. The motion and its forces are only those within the cell. An atom moves by 1.5 Å or more, so that distance is too long if a like site lies nearer. By the forces that set off that motion, the phonons' mean energy is 15 meV, and so the Huang–Rhys factor is 81. That makes the band 0.32 eV wide at half its height in the cold, and 0.60 eV at 300 K. The two states' parabolas cross 0.03 eV up, which is the classical barrier to capture without light. Any error in HSE06's gap passes into these energies. One pair of parabolas doesn't describe so long a move, so the phonons' energy, the Huang–Rhys factor and the barrier can't be trusted. By these energies so much of what the capture frees goes to phonons that it would hardly give light, so its peak and width are only for information. In our tests in GaN, this method's emission peaks were 0.15 to 0.9 eV too low."]}, "run_times": {"this_property": ["Our DFT code, r²SCAN single point, 2 runs (7 atoms): 6 s (45 k-points) and 11 s (6×6×6 k-mesh) on 4 vCPUs (AMD EPYC).", "Our DFT code, r²SCAN single point with band energies, 3 runs (7 atoms, 45 k-points): from 6 s to 9 s (both of those: bands at 45 k-points) on 4 vCPUs (AMD EPYC), summing to 24 s.", "Our DFT code, HSE06 single point with band energies (7 atoms, 45 k-points, bands at 8 k-points): 3.1 min on 16 vCPUs (Intel Xeon).", "Our DFT code, r²SCAN single point with band energies (7 atoms, 108 k-points, bands at 4 k-points): 7 s on 4 vCPUs (Intel Xeon).", "Our DFT code, r²SCAN DFPT Γ-point phonons, permittivity and Born charges with their ground state (7 atoms, 96 k-points, further k-points of its own for the field's response): 39 s on 16 vCPUs (Intel Xeon).", "pydefect, finite-size charge corrections, 18 runs: 2 to 3 s each on 4 vCPUs (AMD EPYC), summing to 41 s.", "Its runs, timed or not, include those on the perfect crystal, and any on an element, but not those behind its hull of competing phases."]}}